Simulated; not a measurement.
{"formula": "Pd7InGe2", "space_group": "I4/mmm", "property": "electric field gradients and quadrupole couplings", "method": {"name": "r²SCAN", "program": "our DFT code", "known_error": "In our tests on 74 crystals, 83 quadrupole couplings of various elements lay typically 10% from the measured ones, and within 25% four times in five, though small ones can be far off."}, "notes": ["The gradients are for atoms at rest. Vzz is the tensor's principal value of largest size. A coupling is the size of eQVzz/h, for the isotope's tabulated quadrupole moment Q (Stone, IAEA, INDC(NDS)-0833, 2021). A site's number counts its element's sites in the structure's order.", "Spin–orbit coupling is left out, which can move the gradients at and beside In. In our tests it moved some heavy elements' by next to nothing, and Bi's in Bi₂Se₃ by over half."], "caution": "Some of these results are doubtful; see the notes after them.", "values": {"sites": {"Pd1": {"Vzz_1e21_V_per_m2": -4.57, "asymmetry": 0.0, "isotope": "105Pd", "quadrupole_coupling_size_MHz": 72.9, "highest_NQR_line_MHz": 21.9}, "Pd2": {"Vzz_1e21_V_per_m2": null}, "Pd3": {"Vzz_1e21_V_per_m2": -2.07, "asymmetry": 0.82, "isotope": "105Pd", "quadrupole_coupling_size_MHz": 33.1, "highest_NQR_line_MHz": 9.02}, "In": {"Vzz_1e21_V_per_m2": -0.87, "asymmetry": 0.0, "Vzz_axis": "along c", "isotope": "115In", "quadrupole_coupling_size_MHz": 16.3, "highest_NQR_line_MHz": 2.72}, "Ge": {"Vzz_1e21_V_per_m2": -0.5, "asymmetry": 0.0, "isotope": "73Ge", "quadrupole_coupling_size_MHz": 2.39, "highest_NQR_line_MHz": 0.398}}}, "structure": {"cell": {"a": 4.037, "c": 19.862}, "sites": [["Pd", "2a", 0, 0, 0], ["Pd", "4d", 0, 0.5, 0.25], ["Pd", "8g", 0, 0.5, 0.1012], ["In", "2b", 0, 0, 0.5], ["Ge", "4e", 0, 0, 0.1733]], "relaxed_in": "r²SCAN", "starting_structure": "a calculated one from the Alexandria database"}, "ground_state": {"method": "r²SCAN", "program": "our DFT code", "energy_above_hull_meV_per_atom": 15, "magnetic_order": "none"}, "notes_on_the_results": {"notes": ["In 10²¹ V/m², Vzz comes out as +0.06 (asymmetry 0.00) at Pd2. That isn't given as a value, since it changes much with the k-points.", "At In, a coarser mesh of k-points changes the gradient by 6%.", "By Löwdin's projections, In's p orbital along the axis of Vzz holds 0.73 electrons, and the two across it 0.68 each on average. These counts move charge from anions to cations, so they compare only between sites with like neighbours, and to about 0.03 electron. In our tests an imbalance of under 0.2 electron followed the gradient poorly.", "The gradient at Pd1 and Pd3 is what is left of large parts that cancel. In our repeats of gradients over 0.3 × 10²¹ V/m² that passed our other checks, our DFT code's and VASP's sizes differed by over a quarter at 3 of 36 sites of Pd and 12 of 55 of Pt.", "At Pd1, Pd3 and Ge, a coarser mesh of k-points may change the gradient by up to a quarter, or by 0.04 × 10²¹ V/m² where it is small.", "Where the asymmetry is near 1, Vzz's sign and axis say little."]}, "run_times": {"this_property": ["Our DFT code, r²SCAN single point with electric field gradients (10 atoms, 2,700 k-points): 16 s on 16 vCPUs (AMD EPYC).", "Our DFT code, r²SCAN single point with electric field gradients (10 atoms, 1,152 k-points): 33 s on 4 vCPUs (AMD EPYC).", "Our DFT code, r²SCAN single point (10 atoms, 576 k-points): 30 s on 4 vCPUs (AMD EPYC).", "Together these used 8.5 vCPU-minutes."]}}